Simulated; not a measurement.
{"formula": "Bi2Ti2O7", "space_group": "Ima2", "property": "electric field gradients and quadrupole couplings", "method": {"name": "r²SCAN", "program": "dft", "known_error": "In our tests on 74 crystals, 83 quadrupole couplings of various elements lay typically 10% from the measured ones, and within 25% four times in five, though small ones can be far off."}, "notes": ["The gradients are for atoms at rest. Vzz is the tensor's principal value of largest size. A coupling is the size of eQVzz/h, for the isotope's tabulated quadrupole moment Q (Stone, IAEA, INDC(NDS)-0833, 2021, and for Bi arXiv:2503.19488). A site's number counts its element's sites in the structure's order. The gradients are calculated with harder PAW data than usual, which can change the gradients at elements other than Bi by about a tenth.", "Spin–orbit coupling is left out, which can move the gradients at and beside Bi. In our tests it moved some heavy elements' by next to nothing, and Bi's in Bi₂Se₃ by over half.", "The remaining notes are on the crystal's structure and ground state.", "With spin–orbit coupling a gap in r²SCAN is usually too narrow, so it needn't be nearer the real one than the gap without."], "caution": "Some of these results are doubtful; see the notes after them.", "structure": {"cell": {"a": 7.38, "b": 10.235, "c": 7.584}, "sites": [["Bi", "4a", 0, 0, 0], ["Bi", "4b", 0.25, 0.2062, 0.3333], ["Ti", "4a", 0, 0, 0.5672], ["Ti", "4b", 0.25, 0.7384, 0.8], ["O", "4b", 0.25, 0.0677, 0.5544], ["O", "4b", 0.25, 0.1322, 0.0053], ["O", "4b", 0.25, 0.6707, 0.5798], ["O", "8c", 0.0515, 0.6334, 0.891], ["O", "8c", 0.065, 0.6185, 0.2645]], "relaxed_in": "r²SCAN", "starting_structure": "a calculated one from the Alexandria database"}, "values": {"sites": {"Bi1": {"Vzz_1e21_V_per_m2": -30.8, "asymmetry": 0.68, "Vzz_axis": "along c", "isotope": "209Bi", "quadrupole_coupling_size_MHz": 314, "highest_NQR_line_MHz": 50.4}, "Bi2": {"Vzz_1e21_V_per_m2": -36.4, "asymmetry": 0.72, "Vzz_axis": "at 28° to its shortest bond (to O)", "isotope": "209Bi", "quadrupole_coupling_size_MHz": 371, "highest_NQR_line_MHz": 59.2}, "Ti1": {"Vzz_1e21_V_per_m2": 0.9, "asymmetry": 0.94, "isotope": "49Ti", "quadrupole_coupling_size_MHz": 5.35, "highest_NQR_line_MHz": 1.04}, "Ti2": {"Vzz_1e21_V_per_m2": -1.55, "asymmetry": 0.89, "isotope": "49Ti", "quadrupole_coupling_size_MHz": 9.25, "highest_NQR_line_MHz": 1.82}, "O1": {"Vzz_1e21_V_per_m2": 3.08, "asymmetry": 0.67, "isotope": "17O", "quadrupole_coupling_size_MHz": 1.91, "highest_NQR_line_MHz": 0.533}, "O2": {"Vzz_1e21_V_per_m2": 4.0, "asymmetry": 0.67, "isotope": "17O", "quadrupole_coupling_size_MHz": 2.47, "highest_NQR_line_MHz": 0.691}, "O3": {"Vzz_1e21_V_per_m2": 0.38, "asymmetry": 0.86, "isotope": "17O", "quadrupole_coupling_size_MHz": 0.235, "highest_NQR_line_MHz": 0.064}, "O4": {"Vzz_1e21_V_per_m2": -2.68, "asymmetry": 0.84, "isotope": "17O", "quadrupole_coupling_size_MHz": 1.66, "highest_NQR_line_MHz": 0.451}, "O5": {"Vzz_1e21_V_per_m2": 3.66, "asymmetry": 0.78, "isotope": "17O", "quadrupole_coupling_size_MHz": 2.27, "highest_NQR_line_MHz": 0.622}}}, "ground_state": {"method": "r²SCAN", "program": "dft", "energy_above_hull_meV_per_atom": 18, "magnetic_order": "none"}, "notes_on_the_results": {"notes": ["By Löwdin's projections, Bi1's p orbital along the axis of Vzz holds 0.59 electrons, and the two across it 0.52 each on average; Bi2's p orbital along the axis of Vzz holds 0.60 electrons, and the two across it 0.50 each on average. These counts move charge from anions to cations, so they compare only between sites with like neighbours, and to about 0.03 electron. In our tests an imbalance of under 0.2 electron followed the gradient poorly.", "Where the asymmetry is near 1, Vzz's sign and axis say little.", "The remaining notes are on the crystal's structure and ground state.", "The crystal's relaxation began in space group Pna2_1 with 44 atoms in the primitive cell, and ended within 0.03 Å of the higher symmetry of space group Ima2.", "Without spin–orbit coupling, a wide gap in r²SCAN of an oxide of Bi is typically within about 10% of the measured edge of absorption."]}, "run_times": {"this_property": ["r²SCAN single point with electric field gradients (22 atoms, 5×5×5 k-mesh, 800 eV cutoff): 98 s on 4 vCPUs (AMD EPYC).", "r²SCAN single point (22 atoms, 5×5×5 k-mesh): 42 s on 4 vCPUs (AMD EPYC).", "Together these used 9.3 vCPU-minutes."]}}